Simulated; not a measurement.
{"formula": "Cs(H3PO4)(H2PO4)", "space_group": "P2_1/c", "property": "point defect", "of": {"defect": "O vacancy", "site_is_one_of": [["O", "4e", 0.0592, 0.1172, 0.3172], ["O", "4e", 0.0609, 0.7026, 0.8702], ["O", "4e", 0.1127, 0.6877, 0.6239], ["O", "4e", 0.1611, 0.5376, 0.2664], ["O", "4e", 0.3472, 0.5489, 0.1501], ["O", "4e", 0.4214, 0.6592, 0.5639], ["O", "4e", 0.4322, 0.7143, 0.8188], ["O", "4e", 0.4301, 0.1167, 0.3344]]}, "method": {"name": "r²SCAN supercell at one k-point, searched from several starting structures in PBEsol, corrected for its size, and set against HSE06's band edges", "program": "VASP 6.6.1, with our DFT code for the band edges and the permittivity, and pydefect 0.10.1 for the correction", "known_error": "Seven anion vacancies' levels were 0.6 eV from measured ones on average; formation energies were 0.5 eV off for Schottky and Frenkel pairs, nearly all in halides, and a like calculation of neutral oxygen vacancies was 0.8 eV off."}, "notes": ["Only the nearest neighbours are listed, so longer bonds may be left out.", "The remaining notes are on the crystal's structure and ground state.", "The gap in r²SCAN is typically 20 to 30% too narrow, by our tests."], "caution": "Some of these results are doubtful; see the notes after them.", "values": {"stable_charges": null, "transition_levels": null, "formation_energy_with_fermi_level_at_valence_band_top_eV": null, "formation_energy_with_fermi_level_in_mid_gap_eV": null}, "structure": {"cell": {"a": 10.891, "b": 7.775, "c": 9.516, "beta": 96.22}, "sites": [["Cs", "4e", 0.2332, 0.1794, 0.0516], ["H", "4e", 0.0593, 0.5109, 0.84], ["H", "4e", 0.0968, 0.7335, 0.5241], ["H", "4e", 0.2637, 0.5511, 0.2044], ["H", "4e", 0.4244, 0.703, 0.464], ["H", "4e", 0.4299, 0.5134, 0.8288], ["P", "4e", 0.0722, 0.6875, 0.2409], ["P", "4e", 0.4396, 0.6975, 0.1791], ["O", "4e", 0.0592, 0.1172, 0.3172], ["O", "4e", 0.0609, 0.7026, 0.8702], ["O", "4e", 0.1127, 0.6877, 0.6239], ["O", "4e", 0.1611, 0.5376, 0.2664], ["O", "4e", 0.3472, 0.5489, 0.1501], ["O", "4e", 0.4214, 0.6592, 0.5639], ["O", "4e", 0.4322, 0.7143, 0.8188], ["O", "4e", 0.4301, 0.1167, 0.3344]], "relaxed_in": "r²SCAN", "starting_structure": "a calculated one from the Materials Cloud three-dimensional crystals database, as copied in the data set Massive Atomic Diversity"}, "ground_state": {"method": "r²SCAN", "program": "our DFT code", "energy_above_hull_meV_per_atom": 0, "magnetic_order": "none"}, "notes_on_the_results": {"notes": ["Charges from +2 to 0 were calculated, in a supercell of 128 atoms whose images lie 12.3 Å apart. There, at one mean-value k-point, away from Γ, VASP relaxed seven defect structures with PBEsol, and then, with r²SCAN, the best at each charge that the defect held. A relaxation stops, often at its first step in the second functional, once it is predicted to gain under 4 meV more in the first or 8 meV in the second, and that gain is counted. One that runs out of steps may have up to 50 meV left. The size correction (after Kumagai and Oba) uses a static permittivity of 5.1 to 9.6 by axis. Of the eight sites that O has, only three were calculated.", "The band edges are HSE06's, by our DFT code, 7.4 eV apart. Aligned by the mean electrostatic potential, HSE06's valence-band top lies 0.84 eV below r²SCAN's, and its conduction-band bottom 0.28 eV above r²SCAN's, whose gap is 6.33 eV with the supercell's settings. Unless it is said below, a deep level stays put while those edges move, so its depth changes by that edge's shift.", "The defect's levels aren't settled, since at a charge of +1 a run didn't finish or didn't settle.", "The study goes on without counting those runs of the defect, so none of the numbers below is settled. As the Fermi level rises through the gap, the defect's charge goes from +2 to +1, then 0. (+2/+1) lies 2.22 eV above the valence-band top and 5.23 eV below the conduction-band bottom: its electron traps itself on and around one P (one with 3 O neighbours). That comes from the closed shell's own orbital, counted from the band edge, which avoids the self-interaction that spreads such a carrier. This level moves with that edge, so HSE06's shift is no part of its depth. In our tests an electron that spreads this far over its neighbours came out up to 1 eV deeper than in HSE06, where that charge often wasn't stable. (+1/0) isn't settled: it comes out 2.52 eV above the valence-band top and 4.93 eV below the conduction-band bottom, but would move towards the trapped electron's level by as much as that one is too deep. The crossing (+2/0) doesn't depend on that, and lies 2.37 eV above the valence-band top.", "At a charge of +2, one H atom nearby moves 1.0 Å away from the site, and then has 1 O at 0.97 Å, while one other H atom moves 0.7 Å away from the site. At a charge of 0, one H atom nearby moves 1.1 Å, into the empty site, and then has 1 P at 1.40 Å. At a charge of +1 the defect has the trapped electron. 32% of its orbital is on one P, with 55% in all on three O nearby. The P's 3 bonds to O, of 1.48 Å, lengthen by between 0.03 and 0.11 Å. At one O, the angle between its two bonds closes from 100° to 77°. Two other bonds of 1.41 to 1.57 Å, each between one H and one O, shorten by between 0.20 and 0.55 Å.", "Formation energy, not settled: 1.42 eV with the Fermi level in mid-gap (−3.32 eV at the valence-band top and 1.42 eV at the conduction-band bottom), under the conditions of growth that favour the defect most, with a chemical potential, counted from the element at 0 K, of −2.11 eV for O, in equilibrium with H₂ gas at 1000 K and 1 bar and solid CsHP₂O₆ (structure by analogy). Under the conditions that favour it least, it costs 1.01 eV more. Where the energy is below zero, the defect would form until it had moved the Fermi level.", "At a charge of +1 the defect can capture a hole from the valence-band top, which frees 2.22 eV. Its luminescence isn't settled, since its levels aren't, so these numbers are only for information. The atoms then move, by 8.8 amu^½ Å in mass-weighted distance, and give 2.46 eV to phonons, which is more than that, so it gives off no light. Of that relaxation, 0.50 eV is the correction for the cell's size, mostly for the ions' polarisation beyond it. The motion and its forces are only those within the cell. By the forces that set off that motion, the phonons' mean energy is 93 meV, and so the Huang–Rhys factor is 26. The two states' parabolas cross 0.01 eV up, which is the classical barrier to capture without light. Any error in HSE06's gap passes into these energies.", "At a charge of +1 at least one starting structure didn't settle, or rearranged the whole cell, and is left out. It didn't settle on every site, so a lower one may have been missed. No run was made at a negative charge, since the search stops where PBEsol shows no level of the defect's own for more electrons, so such a state isn't ruled out.", "The remaining notes are on the crystal's structure and ground state.", "Learned potentials relaxed some other structures of this formula and put them higher, and DFT didn't calculate them, so one may still be lower."]}, "run_times": {"this_property": ["Our DFT code, r²SCAN single point (64 atoms, 18 k-points): 10 s on 16 vCPUs (AMD EPYC).", "Our DFT code, HSE06 single point with band energies (64 atoms, 8 k-points, bands at 2 k-points): 3.6 min on 32 vCPUs (AMD EPYC).", "Our DFT code, r²SCAN single point with band energies (64 atoms, 24 k-points, bands at 4 k-points): 16 s on 16 vCPUs (AMD EPYC).", "Our DFT code, r²SCAN DFPT Γ-point phonons, permittivity and Born charges with their ground state (64 atoms, 18 k-points, further k-points of its own for the field's response): 3.6 min on 16 vCPUs (AMD EPYC).", "pydefect, finite-size charge corrections, 12 runs: 2 to 7 s each on 4 vCPUs (AMD EPYC), summing to 34 s.", "Its runs, timed or not, include those on the perfect crystal, and any on an element, but not those behind its hull of competing phases."]}}